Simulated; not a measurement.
{"formula": "Ti5VIr2", "space_group": "P-4m2", "property": "magnetic moments under pressure", "method": {"name": "r²SCAN, from cells of slightly less and more volume with the shape and atoms relaxed, at 0 K", "program": "dft", "known_error": "In our tests of r²SCAN on three strongly magnetic metals, the net moment's fall with pressure was within 12% of the measured one in two of them, but three times too small in YFe₂, and in 29 crystals whose d ln m/d ln V was 1 or more, another meta-GGA found no magnetic order in half, and typically differed by a factor of two in the rest."}, "notes": ["The values leave out spin–orbit coupling.", "The remaining notes are on the crystal's structure and ground state.", "r²SCAN can give a metal moments that are too large, or that the real one lacks, and can choose the wrong order."], "structure": {"cell": {"a": 4.99, "c": 4.905}, "sites": [["Ti", "1a", 0, 0, 0], ["Ti", "4k", 0.2493, 0.5, 0.2506], ["V", "1d", 0, 0, 0.5], ["Ir", "2g", 0, 0.5, 0.7475]], "relaxed_in": "r²SCAN", "starting_structure": "a calculated one from the Open Quantum Materials Database"}, "values": {"log_moment_slope_with_log_volume": 3.47, "hydrostatic_bulk_modulus_GPa": 184}, "ground_state": {"method": "r²SCAN", "program": "dft", "energy_above_hull_meV_per_atom": 38, "magnetic_order": "antiferromagnetic"}, "notes_on_the_results": {"notes": ["With 2% less and more volume (steps of 0.02 in ln V), and the shape and atoms relaxed, in the same magnetic order, the pressure changes by +3.83 and −3.53 GPa, which is a bulk modulus of 184 GPa. Each 1% of volume changes a by 0.33% and c by 0.35%.", "The integral of the spin density's size, which is 0.34 μB per atom, changes by −7.12% when squeezed and by +6.75% when stretched, so d ln m/d ln V is 3.47."]}, "run_times": {"this_property": ["r²SCAN relaxation in a fixed cell, 7 runs (16 atoms, 384 k-points, spin-polarised): from 33 s (1 step) to 1.9 min (4 steps) on 16 vCPUs, summing to 8.5 min."]}}